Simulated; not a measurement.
{"formula": "Rb4CaU3O12", "space_group": "Im-3m", "property": "relaxed structure and formation energy", "method": {"name": "r²SCAN", "program": "dft", "known_error": "On compounds of Pa to Cm in our tests, with or without rVV10, it missed over 50 measured formation enthalpies by 0.07 to 0.08 eV per atom and 147 volumes by 2.2% on average. Its competing phases and elements may have used any of our builds. Put on one zero, their energies agreed within 0.13 meV per atom in nine of ten, but about one magnetic run in fifty ended in another state."}, "notes": ["A learned potential took the relaxation's first steps, and DFT finished it. No distortion of lower symmetry was looked for, except any that an order of spins or orbitals brings, so the crystal may be unstable against one.", "The values with spin–orbit coupling rest on a further run, with no atom moved. All the others leave it out. With Pa to Cm we haven't tested the coupling's effect on the formation energy against measurement, and it can differ much between functionals and between programs.", "The hull is built from a list of measured and predicted phases of these elements, in the same method. Most of those were relaxed by a learned potential and then loosely by DFT, which in a few left the potential's cell as it was.", "In our tests the cohesive energies of Th to Cm missed by up to 1 eV per atom.", "A label such as O1 counts that element's sites, in the structure's order.", "The formation energy is relative to bcc Rb, fcc Ca, α-U and O₂ molecules.", "Our list of phases has no other structure of this formula, so none was compared.", "Uranium has no stable isotope, so this crystal is radioactive.", "Where empty 5f levels set the gap, that in r²SCAN can be far narrower than a hybrid functional's, and we haven't tested it against measurement.", "With spin–orbit coupling a gap in r²SCAN is usually too narrow, so it needn't be nearer the real one than the gap without."], "caution": "Some of these results are doubtful; see the notes after them.", "values": {"formation_energy_eV_per_atom": -3.048, "energy_above_hull_meV_per_atom": 0, "cohesive_energy_eV_per_atom": 5.83, "band_gap_eV": 2.32, "density_g_per_cm3": 6.55, "volume_Å3_per_atom": 16.34, "magnetic_order": "none", "formation_energy_with_spin_orbit_eV_per_atom": -3.082, "band_gap_with_spin_orbit_eV": 1.73, "dimensions_of_bonding": 3, "is_polar": false, "nearest_neighbours_Å": {"U–O": 1.95, "Ca–O": 2.39, "Rb–O": 3.07}, "neighbours": {"Rb": "12 O (6 at 3.07 and 6 at 3.08 Å) [RbO₁₂ cuboctahedron]", "Ca": "6 O at 2.39 Å [CaO₆ octahedron]", "U": "6 O (2 at 1.95 and 4 at 2.17 Å) [UO₆ octahedron, uneven bonds]", "O1": "2 U at 2.17 Å (180° apart) and 4 Rb at 3.07 Å", "O2": "1 U at 1.95 Å, 1 Ca at 2.39 Å and 4 Rb at 3.08 Å"}, "shortest_distances_of_other_pairs_Å": {"Rb–Ca": 3.76, "Rb–U": 3.76}, "lowest_mixture_of_other_formulas": [{"formula": "Rb2UO4", "space_group": "I4/mmm", "share_of_atoms": 0.7, "formation_energy_eV_per_atom": -2.842, "structure_is_from": "the Materials Project"}, {"formula": "CaUO4", "space_group": "R-3m", "share_of_atoms": 0.3, "formation_energy_eV_per_atom": -3.479, "structure_is_from": "the Materials Project"}], "energy_above_that_mixture_meV_per_atom": -14}, "structure": {"cell": {"a": 8.678}, "sites": [["Rb", "8c", 0.25, 0.25, 0.25], ["Ca", "2a", 0, 0, 0], ["U", "6b", 0, 0.5, 0.5], ["O", "12d", 0.25, 0, 0.5], ["O", "12e", 0.2753, 0, 0]], "relaxed_in": "r²SCAN", "before_relaxation": {"source": "a calculated one from the Alexandria database", "space_group": "Im-3m", "cell": {"a": 8.751}, "sites": [["Rb", "8c", 0.25, 0.25, 0.25], ["Ca", "2a", 0, 0, 0], ["U", "6b", 0, 0.5, 0.5], ["O", "12d", 0.25, 0, 0.5], ["O", "12e", 0.2753, 0, 0]]}}, "notes_on_the_results": {"notes": ["Through its 6 O, Ca shares corners with 6 U. Through its 6 O, U shares corners with 2 Ca and 4 U (U–O–U 180°). That count leaves out Rb.", "The relaxed crystal is itself among the listed phases, one from Alexandria.", "No moments survive from a start with parallel spins.", "Whether the band gap is direct is left open, since the calculated cell is nearly 4 copies of a smaller one, whose bands it folds together."]}, "run_times": {"relaxation_and_ground_state": ["The learned potential PET-OMat, first guess at the structure, which DFT may not use (20 atoms): 10 s on 4 vCPUs (Intel Xeon).", "r²SCAN single point, 3 runs (20 atoms): from 13 s (3×3×3 k-mesh) to 19 s (5×5×5 k-mesh) on 4 vCPUs (Intel Xeon), summing to 51 s.", "r²SCAN relaxation (20 atoms, 3×3×3 k-mesh, 4 steps): 37 s on 4 vCPUs (Intel Xeon).", "r²SCAN single point with band energies, 2 runs (20 atoms, 3×3×3 k-mesh): 15 s (bands at 4 k-points) and 25 s (bands at 20 k-points) on 4 vCPUs (Intel Xeon).", "r²SCAN+SOC single point with band energies, 2 runs (20 atoms, 3×3×3 k-mesh): 15 s (bands at 8 k-points) and 16 s (with a search for the band edges over many further k-points) on 16 vCPUs (Intel Xeon).", "Together these used 17 vCPU-minutes."]}}